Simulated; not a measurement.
{"formula": "YMg14Sb", "space_group": "Amm2", "property": "electric field gradients and quadrupole couplings", "method": {"name": "r²SCAN", "program": "dft", "known_error": "In our tests on 74 crystals, 83 quadrupole couplings of various elements lay typically 10% from the measured ones, and within 25% four times in five, though small ones can be far off."}, "notes": ["The gradients are for atoms at rest. Vzz is the tensor's principal value of largest size. A coupling is the size of eQVzz/h, for the isotope's tabulated quadrupole moment Q (Stone, IAEA, INDC(NDS)-0833, 2021). A site's number counts its element's sites in the structure's order.", "Spin–orbit coupling is left out, which can move the gradients at and beside Sb. In our tests it moved some heavy elements' by next to nothing, and Bi's in Bi₂Se₃ by over half."], "caution": "Some of these results are doubtful; see the notes after them.", "structure": {"cell": {"a": 10.48, "b": 6.285, "c": 11.304}, "sites": [["Y", "2a", 0, 0, 0], ["Mg", "2b", 0.5, 0, 0.0014], ["Mg", "2b", 0.5, 0, 0.4994], ["Mg", "4c", 0.2452, 0, 0.3385], ["Mg", "4c", 0.2567, 0, 0.8374], ["Mg", "4d", 0, 0.2455, 0.7502], ["Mg", "4e", 0.5, 0.2473, 0.2522], ["Mg", "8f", 0.2589, 0.2484, 0.09], ["Sb", "2a", 0, 0, 0.5075]], "relaxed_in": "r²SCAN", "starting_structure": "a calculated one from the Materials Project"}, "values": {"sites": {"Y": {"Vzz_1e21_V_per_m2": -1.5, "asymmetry": 0.99}, "Mg1": {"Vzz_1e21_V_per_m2": 0.56, "asymmetry": 0.13, "isotope": "25Mg", "quadrupole_coupling_size_MHz": 2.7, "highest_NQR_line_MHz": 0.808}, "Mg2": {"Vzz_1e21_V_per_m2": null}, "Mg3": {"Vzz_1e21_V_per_m2": 0.35, "asymmetry": 0.45, "isotope": "25Mg", "quadrupole_coupling_size_MHz": 1.67, "highest_NQR_line_MHz": 0.485}, "Mg4": {"Vzz_1e21_V_per_m2": -0.38, "asymmetry": 0.26, "isotope": "25Mg", "quadrupole_coupling_size_MHz": 1.81, "highest_NQR_line_MHz": 0.537}, "Mg5": {"Vzz_1e21_V_per_m2": -1.3, "asymmetry": 0.91, "isotope": "25Mg", "quadrupole_coupling_size_MHz": 6.27, "highest_NQR_line_MHz": 1.68}, "Mg6": {"Vzz_1e21_V_per_m2": 0.28, "asymmetry": 0.08, "isotope": "25Mg", "quadrupole_coupling_size_MHz": 1.35, "highest_NQR_line_MHz": 0.403}, "Mg7": {"Vzz_1e21_V_per_m2": -0.66, "asymmetry": 0.64, "isotope": "25Mg", "quadrupole_coupling_size_MHz": 3.16, "highest_NQR_line_MHz": 0.887}, "Sb": {"Vzz_1e21_V_per_m2": -19.0, "asymmetry": 0.63, "Vzz_axis": "along b (towards a neighbouring Y)", "isotope": "121Sb", "quadrupole_coupling_size_MHz": 250, "highest_NQR_line_MHz": 70.2}}}, "ground_state": {"method": "r²SCAN", "program": "dft", "energy_above_hull_meV_per_atom": 102, "magnetic_order": "none"}, "notes_on_the_results": {"notes": ["In 10²¹ V/m², Vzz comes out as +0.32 (asymmetry 0.24) at Mg2. That isn't given as a value, since it changes much with the k-points.", "By Löwdin's projections, Sb's p orbital along the axis of Vzz holds 1.48 electrons, and the two across it 1.47 each on average. These counts move charge from anions to cations, so they compare only between sites with like neighbours, and to about 0.03 electron. In our tests an imbalance of under 0.2 electron followed the gradient poorly.", "At Y, Mg1, Mg3, Mg4, Mg5, Mg6 and Mg7, a coarser mesh of k-points may change the gradient by up to a quarter, or by 0.04 × 10²¹ V/m² where it is small.", "Where the asymmetry is near 1, Vzz's sign and axis say little.", "The remaining notes are on the crystal's structure and ground state.", "Learned potentials relaxed some other structures of this formula and put them higher, and DFT didn't calculate them, so one may still be lower."]}, "run_times": {"this_property": ["r²SCAN single point with electric field gradients, 2 runs (16 atoms): 12 s (256 k-points) and 28 s (480 k-points) on 16 vCPUs.", "r²SCAN single point (16 atoms, 648 k-points): 23 s on 16 vCPUs (AMD EPYC).", "Together these used 17 vCPU-minutes."]}}